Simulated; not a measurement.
{"formula": "Cr2ReO6", "space_group": "P4_2/mnm", "property": "lattice thermal conductivity", "of": {"temperature_K": 300}, "method": {"name": "the phonons' Boltzmann equation with three-phonon, four-phonon and isotope scattering but none by spins, and wave-like tunnelling between branches, on forces from r²SCAN+U", "program": "The DFT code, phono3py 4.13 and FourPhonon 1.3, with our own scripts for the force constants", "known_error": "In our test of r²SCAN near 300 K on 44 crystals that are bonded in three dimensions, it lay typically 13% above single crystals' measured values and 50% above polycrystals', and one in ten was off by a factor of 2. None of those was a metal or a magnet, or held hydrogen."}, "notes": ["The conductivity is a mean over directions, for the perfect lattice as it is at 0 K, whether or not that survives to this temperature.", "The force constants were fitted to the forces in 64 randomly displaced supercells, with Born charges found by perturbation theory with PBEsol+U, on the crystal as relaxed in that, with a U of 2.8 eV on Cr and 2.5 eV on Re.", "The forces are those of the ferromagnetic state that was calculated, at 0 K. Heat that the spins carry is left out, and so is their scattering of phonons. That scattering would lower the lattice's part, above all where the spins are disordered. In our test at 300 K, MnF₂, MnO and MnTe, and NiO and Fe₂O₃ with a U, came out at 0.7 to 1.4 times their measured conductivities, but Cr₂O₃ at 3.4 times.", "The strongest bonds set the cubic forces' share, which says little of a loosely held atom.", "The carriers' medians are weighted by the heat that each mode carries, and that of the free path needn't be the product of the other two. These medians follow whichever modes still carry the heat, so more scattering can raise them.", "Branches are counted from the lowest at each wavevector.", "The phonons' mesh has 405 wavevectors, and a listed mode's share of the heat is that of all its equivalent wavevectors together. The modes nearest Γ also stand for the longer waves that the mesh misses, so their shares, and those of the lowest frequencies, depend on the mesh.", "Tunnelling between branches is in the conductivity, and is left out of the shares of the heat and of the medians.", "The grains' walls are taken to scatter every phonon. The values by axis within one grain include tunnelling.", "The crystal is taken as perfectly ordered, and any mixing of its elements on one kind of site, as in a solid solution, would usually lower the conductivity, and greatly if their masses differ widely.", "An element's sites are numbered in the order in which the structure lists them.", "The heat capacity and the diffusivity too are the vibrations' alone.", "Wavevectors q are in the reciprocal axes of the conventional cell.", "The values leave out spin–orbit coupling.", "The remaining notes are on the crystal's structure and ground state.", "The magnetic orders were compared without spin–orbit coupling, which is strong on Re, and can change which is lowest.", "r²SCAN+U can choose the wrong magnetic order, or give one to a crystal that really has none."], "caution": "The crystal's structure or ground state is in some doubt; see the notes after the results.", "structure": {"cell": {"a": 4.526, "c": 9.027}, "sites": [["Cr", "4e", 0, 0, 0.3339], ["Re", "2a", 0, 0, 0], ["O", "4f", 0.2964, 0.2964, 0], ["O", "8j", 0.3071, 0.3071, 0.3365]], "relaxed_in": "r²SCAN+U (U = 1 eV on Cr)", "starting_structure": "a measured one from the Crystallography Open Database"}, "values": {"conductivity_W_per_m_K": 39, "conductivity_by_axis_W_per_m_K": {"a": 36, "b": 36, "c": 44}, "isotopically_pure_conductivity_W_per_m_K": 39, "conductivity_in_100_nm_grains_W_per_m_K": 16, "conductivity_by_axis_within_one_100_nm_grain_W_per_m_K": {"a": 15, "b": 15, "c": 17}, "frequency_below_which_heat_is_carried_in_100_nm_grains_cm-1": {"50%": 121, "90%": 316}, "percent_of_heat_by_the_lowest_three_branches_in_100_nm_grains": 55, "lattice_thermal_diffusivity_mm2_per_s": 14, "isochoric_heat_capacity_MJ_per_m3_K": 2.85, "heat_carriers": {"median_free_path_nm": 160, "median_speed_km_per_s": 3.9, "median_lifetime_ps": 41, "percent_of_heat_capacity_that_carries_half_the_heat": 0.87}, "frequency_below_which_heat_is_carried_cm-1": {"50%": 81, "90%": 204}, "percent_of_heat_by_frequency_cm-1": {"0 to 50": 24, "50 to 100": 38, "100 to 150": 23, "150 to 200": 5, "200 to 250": 3, "250 to 300": 2, "300 to 350": 2, "over 350": 3}, "percent_of_heat_by_branch": {"1": 38, "2": 19, "3": 20, "4": 4, "5": 6, "6": 2, "7 to 54": 11}, "modes_that_carry_the_most_heat": [{"branch": 1, "at": "q = (1/9, 0, 0)", "equivalent_wavevectors": 4, "frequency_cm-1": 35, "speed_km_per_s": 4.2, "lifetime_ps": 260, "percent_of_heat": 5.0}, {"branch": 1, "at": "q = (1/9, 0, 1/5)", "equivalent_wavevectors": 8, "frequency_cm-1": 44, "speed_km_per_s": 3.9, "lifetime_ps": 180, "percent_of_heat": 5.0}, {"branch": 3, "at": "q = (1/9, 0, 1/5)", "equivalent_wavevectors": 8, "frequency_cm-1": 83, "speed_km_per_s": 7.4, "lifetime_ps": 47, "percent_of_heat": 4.6}, {"branch": 3, "at": "q = (1/9, 0, 0)", "equivalent_wavevectors": 4, "frequency_cm-1": 54, "speed_km_per_s": 6.4, "lifetime_ps": 90, "percent_of_heat": 4.1}, {"branch": 3, "at": "q = (0, 0, 1/5)", "equivalent_wavevectors": 2, "frequency_cm-1": 62, "speed_km_per_s": 8.2, "lifetime_ps": 120, "percent_of_heat": 3.9}, {"branch": 1, "at": "q = (1/9, 1/9, 1/5)", "equivalent_wavevectors": 8, "frequency_cm-1": 45, "speed_km_per_s": 3.6, "lifetime_ps": 140, "percent_of_heat": 2.9}, {"branch": 1, "at": "q = (0, 0, 1/5)", "equivalent_wavevectors": 2, "frequency_cm-1": 32, "speed_km_per_s": 4.3, "lifetime_ps": 280, "percent_of_heat": 2.6}, {"branch": 2, "at": "q = (0, 0, 1/5)", "equivalent_wavevectors": 2, "frequency_cm-1": 32, "speed_km_per_s": 4.3, "lifetime_ps": 280, "percent_of_heat": 2.6}], "heat_capacity_weighted_anharmonic_linewidth_percent_of_frequency": 0.61, "cubic_forces_at_classical_thermal_displacements_percent_of_harmonic": 13, "four_phonon_percent_of_heat_carrying_phonons_scattering": 2, "tunnelling_percent_of_conductivity": 1}, "ground_state": {"method": "r²SCAN+U", "program": "dft", "energy_above_hull_meV_per_atom": 11, "magnetic_order": "ferromagnetic"}, "notes_on_the_results": {"notes": ["The conductivity would be 2% higher without four-phonon scattering, and unchanged in the relaxation-time approximation.", "Our own correction for the longest sound waves, which phono3py's mesh samples poorly, gives 16% of the conductivity.", "By the fitted force constants, the lowest optical mode at Γ is 119 cm⁻¹, moving the atoms mostly perpendicular to c, with 80% of its kinetic energy on Re and 11% on Cr; and the lowest mode of the waves that double the cell, at Z, is 76 cm⁻¹, moving the atoms mostly perpendicular to c, with 55% of its kinetic energy on Re, 24% on Cr and 20% on O (13% on O2). A mode can be low because its atoms are heavy, so these shares needn't show which atom is held most loosely.", "A separate calculation of its harmonic spectrum, by frozen waves, found no imaginary mode at its own wavevectors.", "The remaining notes are on the crystal's structure and ground state.", "The gap depends on the magnetic order: on the k-points of the final runs in r²SCAN+U, an order with opposed spins at +6.5 meV per Cr or Re atom has a gap about 0.4 eV wider than the given order's.", "The crystal has moments on Re, which has no U, and in our tests on such compounds the gap in r²SCAN+U was typically a third of HSE06's."]}, "run_times": {"this_property": ["Drawing of randomly displaced supercells: 3 s on 4 vCPUs (AMD EPYC).", "r²SCAN+U single point, 70 runs (spin-polarised): from 61 s (54 atoms, 36 k-points) to 7.5 min (90 atoms, 4×4×4 k-mesh) on 16 vCPUs (AMD EPYC), summing to 2.9 h.", "PBEsol+U single point, 12 runs (18 atoms, spin-polarised): from 8 s (75 k-points) to 24 s (256 k-points) on 4 vCPUs (AMD EPYC), summing to 2.3 min.", "PBEsol+U search for the lowest filling of the orbitals, 2 runs (18 atoms, 18 k-points, spin-polarised, light settings): 6 to 34 s each on 4 vCPUs (AMD EPYC).", "PBEsol+U relaxation (18 atoms, 100 k-points, spin-polarised, 5 steps): 12 s on 16 vCPUs (AMD EPYC).", "PBEsol+U single point with band energies (18 atoms, 192 k-points, bands at 74 k-points, spin-polarised): 14 s on 16 vCPUs (AMD EPYC).", "PBEsol+U single point with band energies, 3 runs (18 atoms, 192 k-points, spin-polarised): from 18 s (bands at 5 k-points) to 23 s (bands at 11 k-points) on 4 vCPUs (AMD EPYC), summing to 62 s.", "PBEsol+U DFPT permittivity and Born charges with their ground state (18 atoms, 192 k-points, further k-points of its own for the field's response, spin-polarised): 75 s on 16 vCPUs (AMD EPYC).", "phono3py and FourPhonon, phonon Boltzmann transport with three-phonon scattering and randomly sampled four-phonon processes, after a fit of force constants to given forces (18 atoms, 405 three-phonon q-points): 2.8 min on 16 vCPUs (AMD EPYC).", "Together these used 48 vCPU-hours."]}}